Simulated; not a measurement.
{"formula": "Sc2Mo4Zn3C3", "space_group": "C2/c", "property": "relaxed structure and formation energy", "method": {"name": "r²SCAN", "program": "dft", "known_error": "On alloys and other crystals with few anions or none in our tests, it missed measured formation enthalpies by 0.05 eV per atom and volumes by 1.5% on average. Its competing phases and elements may have used any of our builds. Put on one zero, their energies agreed within 0.13 meV per atom in nine of ten, but about one magnetic run in fifty ended in another state."}, "notes": ["A learned potential took the relaxation's first steps, and DFT finished it. No distortion of lower symmetry was looked for, except any that an order of spins or orbitals brings, so the crystal may be unstable against one.", "The hull is built from a list of measured and predicted phases of these elements, in the same method. Most of those were relaxed by a learned potential and then loosely by DFT, which in a few left the potential's cell as it was.", "In our tests the cohesive energies of 22 transition metals missed by 0.4 eV per atom on average, and a compound carries its elements' errors in proportion.", "The states at the Fermi level are averaged over about 0.1 eV.", "A label such as Mo1 counts that element's sites, in the structure's order.", "Our list of phases has no other structure of this formula, so none was compared."], "values": {"formation_energy_eV_per_atom": -0.357, "energy_above_hull_meV_per_atom": 0, "cohesive_energy_eV_per_atom": 5.18, "band_gap_eV": 0.0, "states_at_fermi_level_per_eV_per_atom": 0.48, "unenhanced_sommerfeld_coefficient_mJ_per_K2_per_mol_of_atoms": 1.13, "density_g_per_cm3": 7.02, "volume_Å3_per_atom": 13.92, "magnetic_order": "none", "dimensions_of_bonding": 3, "is_polar": false, "nearest_neighbours_Å": {"Mo–C": 2.06, "Sc–C": 2.31, "Zn–Zn": 2.66}, "neighbours": {"Sc": "3 C (2 at 2.31 and 1 at 2.32 Å), 8 Mo at 3.03 to 3.16 Å, 6 Zn at 3.18 to 3.43 Å and 1 Sc at 3.39 Å", "Mo1 and Mo2": "3 C at 2.06 to 2.12 Å, 3 Zn at 2.74 to 2.80 Å, 5 Mo at 2.84 to 3.14 Å and 4 Sc at 3.03 to 3.16 Å", "Zn1 and Zn2": "4 Zn at 2.66 to 2.68 Å, 4 Mo at 2.74 to 2.80 Å and 4 Sc at 3.18 to 3.43 Å", "C1 and C2": "4 Mo at 2.06 to 2.12 Å and 2 Sc at 2.31 to 2.32 Å [CMo₄Sc₂ octahedron, angles 84 to 97°]"}, "lowest_mixture_of_other_formulas": [{"formula": "Sc2Mo2C3", "space_group": "C2/m", "share_of_atoms": 0.583, "formation_energy_eV_per_atom": -0.527, "structure_is_from": "OQMD"}, {"formula": "MoZn3", "space_group": "Pm-3m", "share_of_atoms": 0.333, "formation_energy_eV_per_atom": -0.078, "structure_is_from": "OQMD"}, {"formula": "Mo", "share_of_atoms": 0.083}], "energy_above_that_mixture_meV_per_atom": -24}, "structure": {"cell": {"a": 9.248, "b": 5.351, "c": 13.907, "beta": 103.86}, "sites": [["Sc", "8f", 0.0418, 0.0804, 0.8919], ["Mo", "8f", 0.1117, 0.4064, 0.0804], ["Mo", "8f", 0.2263, 0.4217, 0.4197], ["Zn", "4e", 0, 0.4289, 0.25], ["Zn", "8f", 0.2446, 0.157, 0.2518], ["C", "4c", 0.25, 0.25, 0], ["C", "8f", 0.0846, 0.2533, 0.5002]], "relaxed_in": "r²SCAN", "before_relaxation": {"source": "a calculated one from the Open Quantum Materials Database", "space_group": "C2/c", "cell": {"a": 9.301, "b": 5.384, "c": 13.968, "beta": 103.78}, "sites": [["Sc", "8f", 0.0426, 0.0807, 0.8925], ["Mo", "8f", 0.1115, 0.4068, 0.08], ["Mo", "8f", 0.2265, 0.4213, 0.42], ["Zn", "4e", 0, 0.43, 0.25], ["Zn", "8f", 0.2432, 0.1554, 0.2518], ["C", "4c", 0.25, 0.25, 0], ["C", "8f", 0.0842, 0.2521, 0.5002]]}}, "notes_on_the_results": {"notes": ["Through its 3 C, Sc shares edges with 1 Sc and 2 Mo, and corners with 1 Sc (Sc–C–Sc 180°) and 8 Mo. Through its 3 C, each Mo shares edges with 1 Sc and 2 Mo, and corners with 4 Sc and 5 Mo (Mo–C–Mo 93 to 180°). That count leaves out Zn.", "The formation energy is relative to hcp Sc (ferromagnetic in r²SCAN, unlike the real metal; the moments lower that metal by about 40 meV per Sc atom), bcc Mo, hcp Zn and graphite.", "No lower state came from starting with parallel or opposed spins."]}, "run_times": {"relaxation_and_ground_state": ["The learned potential PET-MAD, first guess at the structure, which DFT may not use (24 atoms): 13 s on 4 vCPUs (AMD EPYC).", "r²SCAN single point, 12 runs: from 6 s (24 atoms, 96 k-points, light settings) to 33 s (48 atoms, 48 k-points, spin-polarised, light settings) on 16 vCPUs (AMD EPYC), summing to 4.0 min.", "r²SCAN relaxation (24 atoms, 120 k-points, 6 steps): 25 s on 16 vCPUs (AMD EPYC).", "r²SCAN single point with band energies (24 atoms, 160 k-points, bands at 164 k-points): 42 s on 16 vCPUs (AMD EPYC).", "Together these used 82 vCPU-minutes."]}}